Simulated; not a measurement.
{"formula": "Si2H2S3", "space_group": "P-42_1c", "property": "effective masses", "method": {"name": "r²SCAN+rVV10 without spin–orbit coupling or phonons, as the bare bands' conductivity masses, averaged over each edge's carriers at 300 K", "program": "The DFT code and BoltzTraP2 26.3.1", "known_error": "We have no test on crystals of molecules, whose masses depend strongly on the functional, and whose real carriers often hop as small polarons."}, "notes": ["A carrier's mass is the harmonic mean over directions.", "The distance to the next band is the least at one k-point, among the states within 0.1 eV of the edge.", "The remaining notes are on the crystal's structure and ground state.", "In a crystal of molecules, the gap in r²SCAN+rVV10 was typically 35 to 45% narrower than by G₀W₀ in our tests."], "values": {"electron_mass_mₑ": 0.97, "electron_masses_by_direction_mₑ": {"in the ab plane": 0.91, "along c": 1.1}, "electron_density_of_states_mass_mₑ": 0.91, "effective_density_of_conduction_states_at_300_K_per_cm3": 2.2e+19, "conduction_bottom_at": "Γ", "distance_to_the_next_conduction_band_eV": 0.27, "hole_mass_mₑ": 3.0, "hole_masses_by_direction_mₑ": {"in the ab plane": 2.4, "along c": 5.5}, "hole_density_of_states_mass_mₑ": 5.1, "effective_density_of_valence_states_at_300_K_per_cm3": 2.9e+20, "valence_top_at": "Γ", "distance_to_the_next_valence_band_eV": 0.0}, "structure": {"cell": {"a": 7.661, "c": 8.725}, "sites": [["Si", "8e", 0.0664, 0.2083, 0.1341], ["H", "8e", 0.1112, 0.3593, 0.2312], ["S", "4c", 0, 0, 0.2862], ["S", "8e", 0.1503, 0.706, 0.9984]], "relaxed_in": "r²SCAN+rVV10", "starting_structure": "a calculated one from the Materials Project"}, "ground_state": {"method": "r²SCAN+rVV10", "program": "dft", "energy_above_hull_meV_per_atom": 0, "magnetic_order": "none"}, "notes_on_the_results": {"notes": ["Two bands meet at the valence top, to within 5 meV.", "The remaining notes are on the crystal's structure and ground state.", "An estimate puts this formula's other structure higher. It rests on a stored DFT result in the DFT code's r²SCAN, shifted by a fit to the scale of the DFT code's r²SCAN+rVV10. Only the shift depends on a structure that a learned potential relaxed."]}, "run_times": {"this_property": ["r²SCAN+rVV10 single point with band energies, 5 runs (28 atoms, 3×3×3 k-mesh): from 7 s (bands at 18 k-points) to 53 s (bands at 320 k-points) on 16 vCPUs (AMD EPYC), summing to 2.7 min.", "BoltzTraP2, band interpolation and Boltzmann transport (28 atoms, 8 bands, 335 irreducible k-points): 3 s on 4 vCPUs (Intel Xeon).", "Together these used 43 vCPU-minutes."]}}